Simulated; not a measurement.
{"formula": "ZnGeF4", "space_group": "C2/c", "property": "refractive index and optical absorption", "method": {"name": "r²SCAN+rVV10 by independent particles, moved to HSE06's gap, without excitons, local fields, phonons or spin–orbit coupling", "program": "dft", "known_error": "In our tests on 54 crystals with direct gaps over 1.2 eV, it missed the refractive index measured below the gap by 3% on average, while Abbe numbers were about a quarter too high, and absorption near the edge was often only half the measured."}, "notes": ["Local fields would lower the index and the absorption most for light polarised perpendicular to its layers. In our tests on four layered semiconductors, that index less the one within the layers was 0.2 to 0.6 too high, so a large birefringence may be half the real one, and a small one many times too small or of the wrong sign.", "The onsets share the error of HSE06's gap. In our tests on 31 oxides and halides of Zn, Cd, Ga, In, Ge, Sn or Sb, HSE06's gap was nearly always narrower than the measured one, by 0.55 eV on average.", "Coordinates of k are in the reciprocal axes of the conventional cell.", "The remaining notes are on the crystal's structure and ground state.", "The gap of a halide in r²SCAN+rVV10 is typically 25 to 35% too narrow, by our tests."], "structure": {"cell": {"a": 6.722, "b": 13.923, "c": 4.52, "beta": 129.4}, "sites": [["Zn", "4e", 0, 0.1885, 0.25], ["Ge", "4e", 0, 0.5921, 0.25], ["F", "8f", 0.1464, 0.3041, 0.6452], ["F", "8f", 0.181, 0.1085, 0.6918]], "relaxed_in": "r²SCAN+rVV10", "starting_structure": "a calculated one from the Alexandria database"}, "values": {"refractive_index_at_long_wavelengths": 1.7, "electronic_permittivity": 2.9, "refractive_index_at_589_nm": 1.74, "refractive_index_at_589_nm_by_polarisation": {"at 24° from a": 1.7, "along b": 1.73, "at 16° from c": 1.8}, "birefringence_at_long_wavelengths": 0.087, "birefringence_at_589_nm": 0.104, "abbe_number": 25, "onset_of_direct_absorption_at_1_per_μm_eV": 4.64, "onset_above_band_gap_eV": 0.67, "onset_of_direct_absorption_at_10_per_μm_eV": 4.77, "direct_absorption_at_589_nm_per_μm": 0, "efficiency_of_an_ideal_solar_cell_0.5_μm_thick_by_direct_absorption_percent": 0.0}, "ground_state": {"method": "r²SCAN+rVV10", "program": "dft", "energy_above_hull_meV_per_atom": 136, "magnetic_order": "none"}, "notes_on_the_results": {"notes": ["Every transition is moved up by 0.89 eV, which makes the least direct gap 4.62 eV, as in HSE06. The band gap in HSE06 is 3.98 eV, and without phonons nothing is absorbed between the two.", "The transition across r²SCAN+rVV10's least direct gap, at a point near k = (0.33, 0, 0.05), is weak: its Kane energy 2|p|²/m is 0.78 eV, as a mean over polarisations. The first transition at that point whose mean Kane energy is 1 eV or more lies 0.62 eV higher.", "Some polarisation reaches 1 per μm at 4.62 eV, and at 5.05 eV all of them do, a spread of 0.43 eV. The first polarisation lies along b and the last perpendicular to the bc plane, 90° apart.", "Up to 12 eV, the mean ε₂, smoothed by 0.1 eV, has peaks of 3.1 at 5.3 eV, 2.8 at 6.2 eV, 2.3 at 8.1 eV and 1.9 at 9.6 eV."]}, "run_times": {"this_property": ["HSE06 single point with band energies (12 atoms, 32 k-points, bands at 6 k-points): 13 s on 16 vCPUs (AMD EPYC).", "r²SCAN+rVV10 single point with independent-particle optics (12 atoms, 105 k-points, 90 bands, k·p interpolation between the k-points): 44 s on 4 vCPUs (AMD EPYC).", "r²SCAN+rVV10 single point with independent-particle optics (12 atoms, 105 k-points, 1 k-point for the optics, 22 empty bands): 25 s on 4 vCPUs (AMD EPYC).", "Together these used 8.1 vCPU-minutes."]}}